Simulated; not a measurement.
{"material": "Zn on InGaP₂(001)", "family": "semiconductors under one contact", "design": {"semiconductor": "InGaP2", "face": "(001)", "contact": "Zn"}, "name": "Zn on InGaP₂(001)", "semiconductor": "InGaP2", "semiconductor_face": "(001)", "contact": "Zn", "contact_structure": "hcp", "contact_space_group": "P6_3/mmc", "spin": "none, so any magnetic order is left out", "terminating_element": null, "segregated_element": null, "method": "Periodic cells of alternating semiconductor and contact, each with two interfaces and its own orientation of the contact, which takes the strain. The learned potential PET-MAD chose each cell's endings and arrangement. Our DFT code then relaxed all but the semiconductor's middle in r²SCAN (PAW, 480 eV). A barrier joins r²SCAN's Fermi level to the bulk's HSE06 band edges through the electrostatic potential in that middle, with spin–orbit coupling in the valence edge. It and the interface energy are means of the cell's two interfaces. The interface energy is against the bulk semiconductor and the strained contact, whose strain energy is r²SCAN's, at the chemical potentials given, which are in the middle of any range that is left free, and against the pure element for any added atoms. What any stress in that crystal adds to their difference is taken out. The comparison with measurements doesn't test that strain energy. The interface energy with no reservoir has each cell at the potentials that favour it least, of those that the two crystals allow with the difference between the two mixed elements held as given. A relaxation has settled once its forces are under 0.12 eV/Å and the next step promises under 0.03 eV, or once they are under 0.35 eV/Å and two steps have gained under 0.03 eV.", "check_against_measurements": {"summary": "The calculated electron barriers were compared with 84 published values, for cleanly laid metals and a few silicides on 16 semiconductors, and their difference between two semiconductors under one contact was 0.42 eV off (root mean square), or 0.38 eV without two partly finished cases. Diamond, SiC, GaN and ZnO were then set aside, as their barriers had been 0.6 to 1.2 eV off in separate checks of changing the contact, and on the other eleven it was 0.30 eV off, against 0.58 eV for predicting none, with barriers that were 0.16 eV too low on average, and nearly 0.4 eV on ZnS, ZnTe and CdTe. The difference between two contacts on one III–V crystal was worse than predicting none, and so was that between two nitrides or other such compounds on Si or Ge. On Ge, counting a later comparison, six of the seven contacts that were calculated under 0.35 eV measure 0.49 to 0.60. The ordered alloys, InAs, GaSb, AlSb, AlP, BP, BAs, BeTe, CdSe, the polar faces of CdS, compound contacts on any of these but Si and Ge, hole barriers, interface energies and the effect of changing the face are unchecked.", "properties": {"electron barrier": {"bar": "missed, with an error in a change of 0.42 eV, against a bar of 0.40 and 1.50 for predicting no change, once two partly finished cases are counted", "least_change_taken_as_resolved": "0.45 eV"}}, "failed": {"a barrier's change between two contacts on one III–V crystal": "an error in a change of 0.22 eV, against a bar of 0.40 and 0.17 for predicting no change", "a barrier's change between two nitrides or other such compounds on Si or Ge": "an error in a change of 0.36 eV, against a bar of 0.40 and 0.26 for predicting no change"}}, "notes": ["every interface is clean and at 0 K; the search lets the outer 3 to 4 Å of each crystal mix, which for a reactive metal can take up most or all of the contact, as that may be only 11 Å thick", "the search is short and can miss the lowest arrangement, and the barriers have no image lowering or band bending", "the k-mesh is shifted to leave out the zone's centre, so states at a band's very edge aren't sampled; a negative barrier means that the Fermi level lies in the band, and its size is rough", "VASP supplied the band edges' small steps from the k-mesh to the true extrema, and the spin–orbit shift", "the two mixed elements' chemical potentials differ as the energies of formation of InP and GaP do, or as nearly as the contact allows", "InGaP₂ is an ordered crystal, which stands for the alloy with equal parts"], "caution": "Some of these results are doubtful; see the notes after them.", "electron_barrier_eV": 0.89, "hole_barrier_eV": 0.84, "hse06_band_gap_eV": 1.73, "interface_energy_J_per_m2": 0.31, "interface_energy_with_no_reservoir_J_per_m2": 0.5, "values_are": "means over the cells", "cells_without_a_result": 0, "barrier_standard_error_eV": 0.07, "barrier_standard_error_is": "from the 0.14 eV by which such a contact's cells usually scatter", "chemical_potentials_against_the_elements_eV": {"In": -0.35, "Ga": -0.64, "P": -0.35, "Zn": 0.0}, "cells": [{"contact_face": "(0001)", "contact_strains_percent": [0.2, -5.7], "area_angstrom2": 96.1, "formula": "Ga24In24P54Zn111", "electron_barrier_eV": 0.98, "hole_barrier_eV": 0.75, "interface_energy_J_per_m2": 0.23, "k_mesh": [4, 4, 1], "largest_force_eV_per_angstrom": 0.067, "relaxation_settled": true, "thickest_mixed_layer_angstrom": 0.0, "contact_atoms": 111, "contact_atoms_over_3.6_angstrom_from_the_semiconductors": 91, "structure_from_the_learned_potential": {"lattice_angstrom": [[4.002, 8.004, 0.0], [-8.004, 8.004, 0.0], [2.668, -4.099, 42.208]], "species": ["Zn", "Zn", "Zn", "Zn", "Zn", "Zn", "Zn", "Zn", "Zn", "Zn", "Zn", "Zn", "Zn", "Zn", "Zn", "Zn", "Zn", "Zn", "Zn", "Zn", "Zn", "Zn", "Zn", "Zn", "Zn", "Zn", "Zn", "Zn", "Zn", "Zn", "Zn", "Zn", "Zn", "Zn", "Zn", "Zn", "P", "P", "P", "P", "P", "P", "In", "In", "In", "In", "In", "In", "P", "P", "P", "P", "P", "P", "Ga", "Ga", "Ga", "Ga", "Ga", "Ga", "P", "P", "P", "P", "P", "P", "In", "In", "In", "In", "In", "In", "P", "P", "P", "P", "P", "P", "Ga", "Ga", "Ga", "Ga", "Ga", "Ga", "P", "P", "P", "P", "P", "P", "In", "In", "In", "In", "In", "In", "P", "P", "P", "P", "P", "P", "Ga", "Ga", "Ga", "Ga", "Ga", "Ga", "P", "P", "P", "P", "P", "P", "In", "In", "In", "In", "In", "In", "P", "P", "P", "P", "P", "P", "Ga", "Ga", "Ga", "Ga", "Ga", "Ga", "P", "P", "P", "P", "P", "P", "Zn", "Zn", "Zn", "Zn", "Zn", "Zn", "Zn", "Zn", "Zn", "Zn", "Zn", "Zn", "Zn", "Zn", "Zn", "Zn", "Zn", "Zn", "Zn", "Zn", "Zn", "Zn", "Zn", "Zn", "Zn", "Zn", "Zn", "Zn", "Zn", "Zn", "Zn", "Zn", "Zn", "Zn", "Zn", "Zn", "Zn", "Zn", "Zn", "Zn", "Zn", "Zn", "Zn", "Zn", "Zn", "Zn", "Zn", "Zn", "Zn", "Zn", "Zn", "Zn", "Zn", "Zn", "Zn", "Zn", "Zn", "Zn", "Zn", "Zn", "Zn", "Zn", "Zn", "Zn", "Zn", "Zn", "Zn", "Zn", "Zn", "Zn", "Zn", "Zn", "Zn", "Zn", "Zn"], "cartesian_positions_angstrom": [[0.497, 2.741, -17.199], [-0.58, 5.311, -17.196], [-3.181, 5.769, -17.24], [-4.927, 10.471, -17.023], [0.152, 9.6, -17.077], [-4.397, 14.302, -16.871], [-2.089, 3.386, -17.001], [2.773, 8.909, -16.821], [1.116, 7.072, -16.809], [-2.312, 10.601, -16.906], [-6.664, 8.291, -16.795], [-4.08, 8.056, -16.592], [-1.867, 13.713, -16.657], [-1.476, 7.706, -16.531], [1.793, 4.679, -16.096], [-0.296, 11.898, -15.701], [-3.826, 12.184, -15.433], [-0.343, 3.724, -14.982], [0.062, 1.25, -14.631], [-3.588, 9.831, -14.527], [-0.005, 6.241, -14.566], [-1.016, 9.722, -14.621], [-4.402, 6.164, -14.515], [-3.167, 14.316, -14.39], [1.542, 10.15, -14.523], [2.209, 7.472, -14.375], [-5.982, 10.907, -14.098], [-5.636, 8.344, -14.206], [-2.206, 7.601, -14.036], [-2.2, 5.031, -13.927], [-3.963, 12.211, -12.862], [-0.139, 11.699, -12.902], [0.149, 8.178, -12.797], [-3.972, 15.751, -12.48], [-0.054, 4.077, -12.481], [-3.983, 8.015, -12.334], [-2.026, 12.005, -11.58], [-5.959, 12.028, -11.545], [-2.144, 4.015, -11.481], [2.014, 8.03, -11.39], [-1.855, 7.993, -11.423], [-6.008, 8.024, -11.286], [-2.007, 10.069, -9.933], [1.988, 6.002, -9.884], [-1.965, 13.915, -9.885], [-2.009, 2.028, -9.858], [-6.0, 10.097, -9.85], [-2.01, 5.984, -9.863], [-3.994, 13.986, -8.352], [-0.026, 10.023, -8.337], [-3.982, 10.028, -8.337], [-0.002, 5.985, -8.326], [-0.004, 2.037, -8.321], [-3.998, 5.997, -8.31], [-3.996, 4.003, -7.008], [-4.005, 8.018, -7.03], [-3.992, 12.012, -7.016], [0.005, -0.002, -7.046], [0.003, 4.011, -6.995], [-0.003, 8.01, -7.037], [-1.995, 12.007, -5.707], [-6.007, 8.005, -5.723], [-5.992, 12.006, -5.708], [2.004, 8.004, -5.731], [-2.0, 4.0, -5.703], [-2.0, 8.005, -5.721], [-2.001, 10.005, -4.164], [-6.003, 6.003, -4.164], [-6.003, 10.005, -4.164], [2.001, 6.003, -4.164], [-2.001, 2.001, -4.164], [-2.001, 6.003, -4.164], [0.0, 10.005, -2.616], [-4.002, 6.003, -2.616], [-4.002, 10.005, -2.616], [-4.002, 14.007, -2.616], [0.0, 2.001, -2.616], [0.0, 6.003, -2.616], [-4.002, 4.002, -1.308], [-4.002, 8.004, -1.308], [-4.002, 12.006, -1.308], [0.0, 0.0, -1.308], [0.0, 4.002, -1.308], [0.0, 8.004, -1.308], [-2.001, 12.006, 0.0], [-6.003, 8.004, 0.0], [-6.003, 12.006, 0.0], [2.001, 8.004, 0.0], [-2.001, 4.002, 0.0], [-2.001, 8.004, 0.0], [-2.001, 10.005, 1.549], [-6.003, 6.003, 1.549], [-6.003, 10.005, 1.549], [2.001, 6.003, 1.549], [-2.001, 2.001, 1.549], [-2.001, 6.003, 1.549], [0.0, 10.005, 3.098], [-4.002, 6.003, 3.098], [-4.002, 10.005, 3.098], [-4.002, 14.007, 3.098], [0.0, 2.001, 3.098], [0.0, 6.003, 3.098], [-4.002, 4.002, 4.406], [-4.002, 8.004, 4.406], [-4.002, 12.006, 4.406], [0.0, 0.0, 4.406], [0.0, 4.002, 4.406], [0.0, 8.004, 4.406], [-2.0, 11.997, 5.712], [-6.0, 7.996, 5.712], [-6.0, 11.999, 5.713], [2.001, 7.999, 5.71], [-2.005, 3.997, 5.714], [-2.002, 8.003, 5.712], [-5.992, 10.0, 7.261], [-2.016, 6.001, 7.257], [-5.996, 5.995, 7.259], [2.0, 6.001, 7.259], [-2.006, 10.002, 7.267], [1.987, 9.995, 7.264], [-0.01, 6.022, 8.798], [-0.0, 1.979, 8.793], [-0.01, 9.997, 8.833], [-3.999, 13.987, 8.81], [-4.004, 6.001, 8.83], [-4.001, 9.974, 8.835], [-0.006, 4.003, 10.033], [-0.032, 12.005, 10.121], [-3.925, 11.987, 10.103], [-0.052, 8.0, 10.146], [-7.964, 7.985, 10.106], [-3.999, 7.981, 10.172], [2.013, 8.002, 11.382], [-1.975, 4.028, 11.457], [1.994, 3.969, 11.41], [-2.013, 7.947, 11.54], [-6.012, 7.995, 11.494], [-1.985, 11.991, 11.511], [-1.857, 2.002, 12.562], [1.904, 6.004, 12.538], [-2.121, 9.98, 12.658], [-5.966, 5.992, 12.682], [-2.081, 5.981, 12.828], [-6.122, 9.978, 12.705], [0.112, 4.038, 13.146], [2.096, 8.019, 14.241], [-0.18, 1.95, 14.611], [-3.767, 4.709, 14.667], [0.407, 6.124, 14.684], [-4.112, 11.328, 14.482], [-7.34, 7.564, 14.743], [-0.521, 8.457, 14.734], [-3.148, 8.991, 14.86], [-4.737, 7.045, 14.87], [1.156, 10.328, 15.079], [-4.96, 13.688, 14.94], [-1.39, 10.832, 15.047], [-2.429, 13.161, 15.09], [-2.205, 6.651, 15.422], [-5.682, 9.439, 15.18], [1.476, 3.896, 15.731], [-1.207, 4.254, 15.366], [-1.742, 9.056, 17.208], [-2.693, 11.45, 17.301], [-3.694, 13.804, 17.371], [-5.135, 11.844, 18.265], [1.76, 6.127, 17.287], [0.914, 8.571, 17.127], [-0.146, 10.922, 17.969], [-5.03, 5.337, 17.374], [-6.015, 7.673, 17.362], [3.369, 8.092, 17.983], [-1.485, 2.471, 17.35], [-2.494, 4.844, 17.489], [-3.415, 7.199, 18.038], [-4.328, 9.563, 17.413], [1.062, 2.023, 17.43], [0.092, 4.329, 18.261], [-0.74, 6.707, 17.661], [-1.405, 11.03, 20.63], [-2.414, 13.344, 19.795], [-7.294, 7.773, 20.459], [-4.951, 13.916, 19.874], [2.042, 8.22, 20.578], [1.168, 10.596, 20.216], [-3.784, 4.948, 19.826], [-4.735, 7.285, 20.45], [-5.618, 9.666, 19.814], [-0.284, 2.148, 19.791], [-1.22, 4.461, 20.844], [-2.109, 6.858, 20.412], [-3.064, 9.248, 19.771], [-3.982, 11.509, 20.809], [1.424, 3.99, 20.688], [0.418, 6.33, 20.025], [-0.458, 8.737, 19.628], [-1.77, 8.897, 22.243], [-2.671, 11.26, 23.127], [-3.648, 13.616, 22.95], [-5.4, 11.714, 23.112], [1.709, 6.068, 22.431], [0.758, 8.318, 23.251], [-0.17, 10.666, 23.175], [-5.067, 5.103, 22.318], [-6.003, 7.53, 22.794], [3.406, 7.961, 22.917], [-1.645, 2.244, 22.505], [-2.581, 4.594, 23.193], [-3.412, 7.028, 22.856], [-4.299, 9.391, 22.927], [1.038, 1.874, 22.202], [0.025, 4.082, 23.351], [-0.886, 6.482, 22.782]]}, "structure_relaxed_in_r2scan": {"lattice_angstrom": [[4.002, 8.004, 0.0], [-8.004, 8.004, 0.0], [2.828, -3.465, 42.391]], "species": ["Zn", "Zn", "Zn", "Zn", "Zn", "Zn", "Zn", "Zn", "Zn", "Zn", "Zn", "Zn", "Zn", "Zn", "Zn", "Zn", "Zn", "Zn", "Zn", "Zn", "Zn", "Zn", "Zn", "Zn", "Zn", "Zn", "Zn", "Zn", "Zn", "Zn", "Zn", "Zn", "Zn", "Zn", "Zn", "Zn", "P", "P", "P", "P", "P", "P", "In", "In", "In", "In", "In", "In", "P", "P", "P", "P", "P", "P", "Ga", "Ga", "Ga", "Ga", "Ga", "Ga", "P", "P", "P", "P", "P", "P", "In", "In", "In", "In", "In", "In", "P", "P", "P", "P", "P", "P", "Ga", "Ga", "Ga", "Ga", "Ga", "Ga", "P", "P", "P", "P", "P", "P", "In", "In", "In", "In", "In", "In", "P", "P", "P", "P", "P", "P", "Ga", "Ga", "Ga", "Ga", "Ga", "Ga", "P", "P", "P", "P", "P", "P", "In", "In", "In", "In", "In", "In", "P", "P", "P", "P", "P", "P", "Ga", "Ga", "Ga", "Ga", "Ga", "Ga", "P", "P", "P", "P", "P", "P", "Zn", "Zn", "Zn", "Zn", "Zn", "Zn", "Zn", "Zn", "Zn", "Zn", "Zn", "Zn", "Zn", "Zn", "Zn", "Zn", "Zn", "Zn", "Zn", "Zn", "Zn", "Zn", "Zn", "Zn", "Zn", "Zn", "Zn", "Zn", "Zn", "Zn", "Zn", "Zn", "Zn", "Zn", "Zn", "Zn", "Zn", "Zn", "Zn", "Zn", "Zn", "Zn", "Zn", "Zn", "Zn", "Zn", "Zn", "Zn", "Zn", "Zn", "Zn", "Zn", "Zn", "Zn", "Zn", "Zn", "Zn", "Zn", "Zn", "Zn", "Zn", "Zn", "Zn", "Zn", "Zn", "Zn", "Zn", "Zn", "Zn", "Zn", "Zn", "Zn", "Zn", "Zn", "Zn"], "cartesian_positions_angstrom": [[0.55, 2.7, -17.116], [-0.492, 5.225, -17.495], [-3.151, 5.628, -17.316], [-4.923, 10.348, -17.069], [0.189, 9.63, -17.09], [-4.434, 14.326, -16.855], [-2.021, 3.359, -16.887], [2.78, 8.894, -17.375], [1.087, 7.122, -16.847], [-2.29, 10.556, -16.743], [-6.598, 8.176, -16.786], [-4.023, 7.962, -16.692], [-1.902, 13.498, -16.753], [-1.454, 7.69, -16.814], [1.721, 4.738, -16.077], [-0.174, 11.89, -15.563], [-3.933, 12.18, -15.39], [-0.345, 3.684, -14.931], [-0.043, 1.13, -14.825], [-3.629, 9.813, -14.515], [-0.093, 6.313, -14.64], [-1.034, 9.725, -14.546], [-4.559, 6.165, -14.5], [-3.196, 14.373, -14.455], [1.555, 10.118, -14.444], [2.125, 7.45, -14.331], [-6.006, 10.953, -14.085], [-5.73, 8.398, -14.032], [-2.313, 7.573, -14.308], [-2.238, 5.029, -13.97], [-3.949, 12.326, -12.83], [-0.116, 11.768, -12.812], [0.087, 8.122, -12.762], [-3.98, 15.764, -12.468], [-0.017, 4.092, -12.482], [-3.914, 7.981, -12.358], [-2.03, 11.989, -11.546], [-5.934, 12.06, -11.527], [-2.105, 4.045, -11.486], [2.002, 8.04, -11.398], [-1.85, 7.999, -11.381], [-5.975, 8.038, -11.318], [-2.005, 10.056, -9.901], [1.994, 6.028, -9.875], [-1.961, 13.923, -9.897], [-1.994, 2.038, -9.871], [-5.979, 10.113, -9.872], [-2.001, 5.999, -9.846], [-3.983, 14.004, -8.35], [-0.004, 10.034, -8.331], [-3.986, 10.031, -8.322], [0.008, 5.991, -8.31], [0.014, 2.044, -8.331], [-4.0, 6.007, -8.306], [-3.993, 4.008, -7.005], [-4.007, 8.021, -7.023], [-3.989, 12.024, -7.016], [0.01, 0.009, -7.049], [0.011, 4.011, -6.995], [0.004, 8.018, -7.032], [-1.994, 12.011, -5.707], [-6.007, 8.01, -5.719], [-5.988, 12.009, -5.707], [2.01, 8.007, -5.729], [-1.994, 4.004, -5.704], [-1.999, 8.007, -5.72], [-2.001, 10.005, -4.164], [-6.003, 6.003, -4.164], [-6.003, 10.005, -4.164], [2.001, 6.003, -4.164], [-2.001, 2.001, -4.164], [-2.001, 6.003, -4.164], [0.0, 10.005, -2.616], [-4.002, 6.003, -2.616], [-4.002, 10.005, -2.616], [-4.002, 14.007, -2.616], [0.0, 2.001, -2.616], [0.0, 6.003, -2.616], [-4.002, 4.002, -1.308], [-4.002, 8.004, -1.308], [-4.002, 12.006, -1.308], [0.0, 0.0, -1.308], [0.0, 4.002, -1.308], [0.0, 8.004, -1.308], [-2.001, 12.006, 0.0], [-6.003, 8.004, 0.0], [-6.003, 12.006, 0.0], [2.001, 8.004, 0.0], [-2.001, 4.002, 0.0], [-2.001, 8.004, 0.0], [-2.001, 10.005, 1.549], [-6.003, 6.003, 1.549], [-6.003, 10.005, 1.549], [2.001, 6.003, 1.549], [-2.001, 2.001, 1.549], [-2.001, 6.003, 1.549], [0.0, 10.005, 3.098], [-4.002, 6.003, 3.098], [-4.002, 10.005, 3.098], [-4.002, 14.007, 3.098], [0.0, 2.001, 3.098], [0.0, 6.003, 3.098], [-4.002, 4.002, 4.406], [-4.002, 8.004, 4.406], [-4.002, 12.006, 4.406], [0.0, 0.0, 4.406], [0.0, 4.002, 4.406], [0.0, 8.004, 4.406], [-1.999, 11.991, 5.711], [-5.997, 7.991, 5.706], [-5.999, 11.995, 5.712], [2.003, 7.992, 5.702], [-2.002, 3.988, 5.716], [-2.003, 7.992, 5.707], [-5.977, 9.987, 7.254], [-2.013, 5.992, 7.26], [-5.986, 5.989, 7.255], [2.015, 5.996, 7.254], [-2.001, 9.986, 7.261], [1.999, 9.98, 7.259], [0.004, 6.018, 8.782], [0.016, 1.938, 8.776], [-0.002, 9.966, 8.813], [-3.984, 13.974, 8.801], [-4.003, 5.979, 8.827], [-3.989, 9.953, 8.826], [0.011, 3.977, 9.982], [-0.053, 11.963, 10.097], [-3.906, 11.97, 10.084], [-0.048, 7.986, 10.153], [-7.939, 7.952, 10.127], [-3.996, 7.961, 10.172], [2.024, 7.974, 11.387], [-1.964, 3.974, 11.371], [2.009, 3.954, 11.357], [-2.01, 7.916, 11.523], [-5.992, 7.98, 11.509], [-1.989, 11.947, 11.497], [-1.751, 1.991, 12.521], [1.879, 5.952, 12.514], [-2.128, 9.929, 12.674], [-5.889, 5.958, 12.668], [-1.99, 5.897, 12.72], [-6.106, 10.001, 12.665], [0.094, 3.986, 13.086], [2.09, 7.981, 14.161], [-0.178, 1.921, 14.608], [-3.805, 4.699, 14.544], [0.328, 6.093, 14.593], [-4.129, 11.294, 14.384], [-7.36, 7.541, 14.915], [-0.548, 8.437, 14.822], [-3.163, 8.97, 14.943], [-4.795, 7.019, 14.946], [1.127, 10.285, 15.02], [-4.992, 13.668, 14.929], [-1.43, 10.83, 15.062], [-2.475, 13.118, 15.054], [-2.263, 6.602, 15.277], [-5.681, 9.438, 15.136], [1.419, 3.865, 15.693], [-1.269, 4.23, 15.316], [-1.768, 9.056, 17.279], [-2.729, 11.444, 17.47], [-3.702, 13.834, 17.3], [-5.227, 11.833, 18.207], [1.718, 6.1, 17.259], [0.867, 8.572, 17.147], [-0.163, 10.931, 17.98], [-5.045, 5.363, 17.28], [-6.041, 7.617, 18.163], [3.284, 8.066, 18.083], [-1.52, 2.457, 17.361], [-2.505, 4.837, 17.465], [-3.395, 7.17, 18.115], [-4.378, 9.496, 17.386], [1.031, 1.918, 17.369], [0.066, 4.318, 18.279], [-0.765, 6.682, 17.587], [-1.387, 11.148, 20.688], [-2.375, 13.403, 19.72], [-7.336, 7.791, 20.685], [-5.0, 13.963, 19.845], [2.012, 8.257, 20.718], [1.165, 10.647, 20.236], [-3.73, 5.013, 19.81], [-4.709, 7.311, 20.661], [-5.649, 9.686, 19.871], [-0.294, 2.13, 19.794], [-1.234, 4.504, 20.819], [-2.098, 6.931, 20.505], [-3.046, 9.327, 19.768], [-4.008, 11.594, 20.705], [1.378, 4.025, 20.694], [0.411, 6.37, 20.052], [-0.459, 8.79, 19.693], [-1.688, 9.025, 22.343], [-2.708, 11.34, 23.211], [-3.699, 13.674, 22.339], [-5.341, 11.767, 23.134], [1.665, 6.146, 23.004], [0.739, 8.519, 23.394], [-0.172, 10.875, 23.286], [-4.969, 5.19, 22.406], [-5.998, 7.508, 23.095], [3.376, 8.004, 23.184], [-1.632, 2.325, 22.564], [-2.494, 4.723, 23.263], [-3.359, 7.179, 23.045], [-4.321, 9.46, 22.411], [1.013, 1.864, 22.352], [0.052, 4.163, 23.222], [-0.841, 6.618, 22.875]]}}, {"contact_face": "(0001)", "contact_strains_percent": [5.5, 1.5], "area_angstrom2": 96.1, "formula": "Ga24In24P54Zn88", "electron_barrier_eV": 1.03, "hole_barrier_eV": 0.7, "interface_energy_J_per_m2": 0.31, "rough_electron_barriers_at_the_semiconductors_upper_and_lower_faces_from_the_field_in_its_middle_eV": [1.15, 0.92], "k_mesh": [4, 2, 1], "largest_force_eV_per_angstrom": 0.051, "relaxation_settled": true, "thickest_mixed_layer_angstrom": 0.0, "contact_atoms": 88, "contact_atoms_over_3.6_angstrom_from_the_semiconductors": 64, "structure_from_the_learned_potential": {"lattice_angstrom": [[-8.004, 0.0, 0.0], [-4.002, -12.006, 0.0], [4.218, 3.46, 38.643]], "species": ["Zn", "Zn", "Zn", "Zn", "Zn", "Zn", "Zn", "Zn", "Zn", "Zn", "Zn", "Zn", "Zn", "Zn", "Zn", "Zn", "Zn", "Zn", "Zn", "Zn", "Zn", "Zn", "P", "P", "P", "P", "P", "P", "In", "In", "In", "In", "In", "In", "P", "P", "P", "P", "P", "P", "Ga", "Ga", "Ga", "Ga", "Ga", "Ga", "P", "P", "P", "P", "P", "P", "In", "In", "In", "In", "In", "In", "P", "P", "P", "P", "P", "P", "Ga", "Ga", "Ga", "Ga", "Ga", "Ga", "P", "P", "P", "P", "P", "P", "In", "In", "In", "In", "In", "In", "P", "P", "P", "P", "P", "P", "Ga", "Ga", "Ga", "Ga", "Ga", "Ga", "P", "P", "P", "P", "P", "P", "In", "In", "In", "In", "In", "In", "P", "P", "P", "P", "P", "P", "Ga", "Ga", "Ga", "Ga", "Ga", "Ga", "P", "P", "P", "P", "P", "P", "Zn", "Zn", "Zn", "Zn", "Zn", "Zn", "Zn", "Zn", "Zn", "Zn", "Zn", "Zn", "Zn", "Zn", "Zn", "Zn", "Zn", "Zn", "Zn", "Zn", "Zn", "Zn", "Zn", "Zn", "Zn", "Zn", "Zn", "Zn", "Zn", "Zn", "Zn", "Zn", "Zn", "Zn", "Zn", "Zn", "Zn", "Zn", "Zn", "Zn", "Zn", "Zn", "Zn", "Zn", "Zn", "Zn", "Zn", "Zn", "Zn", "Zn", "Zn", "Zn", "Zn", "Zn", "Zn", "Zn", "Zn", "Zn", "Zn", "Zn", "Zn", "Zn", "Zn", "Zn", "Zn", "Zn"], "cartesian_positions_angstrom": [[-8.34, -8.4, -15.058], [-8.337, -3.624, -15.052], [-7.076, -1.172, -14.959], [-5.628, -3.659, -14.934], [-2.948, -3.609, -14.962], [-2.963, -8.39, -14.966], [-4.32, -10.706, -14.893], [-4.287, -1.226, -14.866], [-7.004, -10.748, -14.839], [-1.666, -1.274, -14.806], [-9.639, -10.704, -14.719], [-5.692, -8.4, -14.695], [-9.636, -6.032, -14.736], [-4.317, -6.02, -14.673], [-7.017, -6.006, -14.681], [-5.838, -1.993, -12.919], [-8.026, -0.044, -12.738], [-8.008, -11.831, -12.674], [-4.026, -4.288, -12.681], [-3.976, -7.82, -12.665], [-8.05, -4.343, -12.64], [-7.938, -7.761, -12.645], [-6.0, -11.973, -11.503], [-9.968, -7.997, -11.503], [-2.042, -4.041, -11.478], [-6.031, -3.99, -11.458], [-5.954, -7.944, -11.454], [-6.029, -0.026, -11.445], [-2.021, -1.994, -9.959], [-5.979, -9.985, -9.921], [-10.01, -6.017, -9.892], [-9.995, -9.945, -9.877], [-5.983, -6.021, -9.812], [-6.02, -2.003, -9.764], [-7.979, -10.004, -8.352], [-4.001, -10.0, -8.338], [-8.069, -1.998, -8.325], [-3.968, -2.0, -8.323], [-8.019, -5.992, -8.325], [-3.975, -5.993, -8.301], [-7.996, -8.004, -7.029], [-8.013, -3.997, -7.016], [-3.996, -8.005, -7.015], [-3.991, -3.994, -7.007], [-7.996, -11.996, -7.026], [-0.004, 0.008, -7.023], [-9.994, -8.007, -5.716], [-1.997, -4.002, -5.702], [-5.999, -8.007, -5.716], [-6.004, -4.0, -5.718], [-10.002, -12.007, -5.722], [-6.002, -12.002, -5.712], [-10.005, -10.005, -4.164], [-2.001, -6.003, -4.164], [-6.003, -10.005, -4.164], [-6.003, -6.003, -4.164], [-6.003, -2.001, -4.164], [-2.001, -2.001, -4.164], [-8.004, -10.005, -2.616], [-8.004, -6.003, -2.616], [-4.002, -10.005, -2.616], [-4.002, -6.003, -2.616], [-4.002, -2.001, -2.616], [-8.004, -2.001, -2.616], [-8.004, -8.004, -1.308], [-8.004, -4.002, -1.308], [-4.002, -8.004, -1.308], [-4.002, -4.002, -1.308], [-8.004, -12.006, -1.308], [0.0, 0.0, -1.308], [-10.005, -8.004, 0.0], [-2.001, -4.002, 0.0], [-6.003, -8.004, 0.0], [-6.003, -4.002, 0.0], [-10.005, -12.006, 0.0], [-6.003, -12.006, 0.0], [-10.005, -10.005, 1.549], [-2.001, -6.003, 1.549], [-6.003, -10.005, 1.549], [-6.003, -6.003, 1.549], [-6.003, -2.001, 1.549], [-2.001, -2.001, 1.549], [-8.004, -10.005, 3.098], [-8.004, -6.003, 3.098], [-4.002, -10.005, 3.098], [-4.002, -6.003, 3.098], [-4.002, -2.001, 3.098], [-8.004, -2.001, 3.098], [-8.004, -8.004, 4.406], [-8.004, -4.002, 4.406], [-4.002, -8.004, 4.406], [-4.002, -4.002, 4.406], [-8.004, -12.006, 4.406], [0.0, 0.0, 4.406], [-10.004, -8.005, 5.71], [-2.002, -4.01, 5.706], [-6.004, -8.007, 5.71], [-6.001, -4.01, 5.706], [-10.002, -12.013, 5.71], [-6.005, -12.013, 5.709], [-6.014, -10.009, 7.263], [-2.011, -2.011, 7.264], [-10.002, -10.007, 7.263], [-5.999, -2.011, 7.263], [-6.004, -6.005, 7.273], [-10.007, -6.005, 7.273], [-4.006, -10.002, 8.793], [-8.007, -2.036, 8.792], [-4.004, -5.989, 8.82], [-8.006, -6.022, 8.819], [-8.008, -10.018, 8.825], [-4.006, -2.017, 8.826], [-0.006, -0.021, 10.058], [-4.001, -7.999, 10.107], [-4.007, -0.019, 10.126], [-8.003, -8.017, 10.138], [-8.006, -4.025, 10.128], [-3.999, -4.004, 10.162], [-6.046, -0.028, 11.423], [-1.972, -0.028, 11.422], [-10.019, -8.022, 11.462], [-5.986, -8.017, 11.46], [-6.02, -4.008, 11.492], [-1.982, -4.011, 11.497], [-10.17, -10.042, 12.604], [-5.86, -10.038, 12.598], [-10.003, -6.036, 12.66], [-6.165, -1.994, 12.658], [-5.988, -6.029, 12.658], [-1.861, -1.994, 12.662], [-1.476, -0.057, 14.508], [-6.74, -0.061, 14.5], [-4.097, -9.69, 14.666], [-4.127, -4.956, 14.729], [-8.101, -2.453, 14.752], [-8.118, -7.323, 14.783], [-2.802, -7.332, 14.85], [-4.102, -0.158, 14.821], [-5.44, -7.341, 14.882], [-6.809, -4.919, 14.841], [-2.816, -2.539, 14.976], [-6.818, -9.725, 14.94], [-9.453, -4.914, 14.885], [-5.412, -2.536, 15.014], [-9.417, -9.721, 14.983], [-6.748, -11.421, 17.076], [-9.465, -11.432, 17.058], [-4.104, -1.772, 17.178], [-4.111, -11.441, 16.841], [-6.798, -1.778, 17.153], [-5.448, -4.198, 17.085], [-1.424, -1.765, 17.162], [-8.116, -4.158, 17.042], [-6.78, -6.605, 17.121], [-2.778, -4.192, 17.088], [-9.447, -6.6, 17.136], [-8.11, -9.022, 17.151], [-4.112, -6.596, 17.106], [-10.804, -9.046, 17.114], [-5.427, -9.043, 17.114], [-6.768, -9.774, 19.344], [-9.457, -9.777, 19.355], [-4.104, -0.156, 19.282], [-4.119, -9.772, 19.325], [-6.808, -0.14, 19.241], [-5.456, -2.54, 19.377], [-1.43, -0.148, 19.297], [-8.115, -2.546, 19.341], [-6.792, -4.956, 19.254], [-2.762, -2.557, 19.354], [-9.44, -4.961, 19.305], [-8.12, -7.366, 19.29], [-4.109, -4.974, 19.237], [-2.773, -7.381, 19.311], [-5.452, -7.38, 19.344], [-6.776, -11.396, 21.488], [-9.452, -11.452, 21.442], [-4.093, -1.859, 21.532], [-4.101, -11.387, 21.473], [-6.793, -1.838, 21.588], [-5.445, -4.209, 21.443], [-1.435, -1.832, 21.623], [-8.12, -4.176, 21.479], [-6.799, -6.566, 21.499], [-2.764, -4.192, 21.478], [-9.452, -6.564, 21.562], [-8.132, -8.957, 21.492], [-4.103, -6.582, 21.476], [-10.782, -8.967, 21.559], [-5.439, -8.934, 21.601]]}, "structure_relaxed_in_r2scan": {"lattice_angstrom": [[-8.004, 0.0, 0.0], [-4.002, -12.006, 0.0], [4.212, 3.481, 38.654]], "species": ["Zn", "Zn", "Zn", "Zn", "Zn", "Zn", "Zn", "Zn", "Zn", "Zn", "Zn", "Zn", "Zn", "Zn", "Zn", "Zn", "Zn", "Zn", "Zn", "Zn", "Zn", "Zn", "P", "P", "P", "P", "P", "P", "In", "In", "In", "In", "In", "In", "P", "P", "P", "P", "P", "P", "Ga", "Ga", "Ga", "Ga", "Ga", "Ga", "P", "P", "P", "P", "P", "P", "In", "In", "In", "In", "In", "In", "P", "P", "P", "P", "P", "P", "Ga", "Ga", "Ga", "Ga", "Ga", "Ga", "P", "P", "P", "P", "P", "P", "In", "In", "In", "In", "In", "In", "P", "P", "P", "P", "P", "P", "Ga", "Ga", "Ga", "Ga", "Ga", "Ga", "P", "P", "P", "P", "P", "P", "In", "In", "In", "In", "In", "In", "P", "P", "P", "P", "P", "P", "Ga", "Ga", "Ga", "Ga", "Ga", "Ga", "P", "P", "P", "P", "P", "P", "Zn", "Zn", "Zn", "Zn", "Zn", "Zn", "Zn", "Zn", "Zn", "Zn", "Zn", "Zn", "Zn", "Zn", "Zn", "Zn", "Zn", "Zn", "Zn", "Zn", "Zn", "Zn", "Zn", "Zn", "Zn", "Zn", "Zn", "Zn", "Zn", "Zn", "Zn", "Zn", "Zn", "Zn", "Zn", "Zn", "Zn", "Zn", "Zn", "Zn", "Zn", "Zn", "Zn", "Zn", "Zn", "Zn", "Zn", "Zn", "Zn", "Zn", "Zn", "Zn", "Zn", "Zn", "Zn", "Zn", "Zn", "Zn", "Zn", "Zn", "Zn", "Zn", "Zn", "Zn", "Zn", "Zn"], "cartesian_positions_angstrom": [[-8.344, -8.424, -15.018], [-8.341, -3.569, -15.018], [-7.055, -1.151, -14.983], [-5.632, -3.677, -14.986], [-2.935, -3.575, -14.952], [-2.955, -8.412, -14.94], [-4.329, -10.709, -14.892], [-4.307, -1.215, -14.917], [-6.997, -10.748, -14.859], [-1.671, -1.211, -14.853], [-9.658, -10.745, -14.776], [-5.694, -8.409, -14.72], [-9.652, -6.045, -14.811], [-4.316, -6.022, -14.7], [-7.006, -5.986, -14.651], [-5.863, -2.04, -12.946], [-8.013, -0.069, -12.727], [-7.993, -11.87, -12.702], [-4.027, -4.281, -12.688], [-3.998, -7.808, -12.662], [-8.04, -4.364, -12.634], [-7.944, -7.717, -12.629], [-5.995, -11.978, -11.513], [-9.98, -8.003, -11.519], [-2.038, -4.046, -11.495], [-6.028, -3.986, -11.453], [-5.964, -7.948, -11.451], [-6.007, -0.046, -11.46], [-2.015, -2.005, -9.977], [-5.976, -9.992, -9.93], [-10.015, -6.023, -9.907], [-9.992, -9.946, -9.898], [-5.977, -6.033, -9.814], [-6.012, -2.005, -9.767], [-7.978, -10.007, -8.361], [-3.993, -10.005, -8.349], [-8.067, -2.001, -8.332], [-3.956, -2.001, -8.327], [-8.02, -5.994, -8.334], [-3.97, -5.996, -8.304], [-7.998, -8.008, -7.036], [-8.014, -3.999, -7.021], [-3.996, -8.012, -7.02], [-3.99, -3.994, -7.009], [-7.996, -11.997, -7.032], [-0.004, 0.005, -7.03], [-9.996, -8.006, -5.721], [-1.998, -4.002, -5.705], [-6.001, -8.007, -5.721], [-6.005, -3.999, -5.722], [-10.003, -12.007, -5.727], [-6.002, -12.001, -5.717], [-10.005, -10.005, -4.164], [-2.001, -6.003, -4.164], [-6.003, -10.005, -4.164], [-6.003, -6.003, -4.164], [-6.003, -2.001, -4.164], [-2.001, -2.001, -4.164], [-8.004, -10.005, -2.616], [-8.004, -6.003, -2.616], [-4.002, -10.005, -2.616], [-4.002, -6.003, -2.616], [-4.002, -2.001, -2.616], [-8.004, -2.001, -2.616], [-8.004, -8.004, -1.308], [-8.004, -4.002, -1.308], [-4.002, -8.004, -1.308], [-4.002, -4.002, -1.308], [-8.004, -12.006, -1.308], [0.0, 0.0, -1.308], [-10.005, -8.004, 0.0], [-2.001, -4.002, 0.0], [-6.003, -8.004, 0.0], [-6.003, -4.002, 0.0], [-10.005, -12.006, 0.0], [-6.003, -12.006, 0.0], [-10.005, -10.005, 1.549], [-2.001, -6.003, 1.549], [-6.003, -10.005, 1.549], [-6.003, -6.003, 1.549], [-6.003, -2.001, 1.549], [-2.001, -2.001, 1.549], [-8.004, -10.005, 3.098], [-8.004, -6.003, 3.098], [-4.002, -10.005, 3.098], [-4.002, -6.003, 3.098], [-4.002, -2.001, 3.098], [-8.004, -2.001, 3.098], [-8.004, -8.004, 4.406], [-8.004, -4.002, 4.406], [-4.002, -8.004, 4.406], [-4.002, -4.002, 4.406], [-8.004, -12.006, 4.406], [0.0, 0.0, 4.406], [-10.004, -8.007, 5.716], [-2.003, -4.007, 5.711], [-6.005, -8.007, 5.716], [-6.002, -4.006, 5.712], [-10.003, -12.012, 5.717], [-6.007, -12.012, 5.716], [-6.014, -10.009, 7.27], [-2.012, -2.011, 7.269], [-10.001, -10.009, 7.271], [-5.999, -2.011, 7.27], [-6.006, -6.004, 7.271], [-10.008, -6.004, 7.272], [-4.007, -10.004, 8.799], [-8.009, -2.036, 8.797], [-4.006, -5.985, 8.816], [-8.008, -6.025, 8.818], [-8.007, -10.021, 8.84], [-4.005, -2.011, 8.836], [-0.007, -0.023, 10.068], [-4.008, -7.99, 10.1], [-4.008, -0.017, 10.154], [-8.006, -8.015, 10.144], [-8.008, -4.031, 10.125], [-4.006, -4.002, 10.162], [-6.054, -0.025, 11.437], [-1.965, -0.023, 11.441], [-10.031, -8.009, 11.449], [-5.985, -8.002, 11.453], [-6.025, -4.013, 11.484], [-1.987, -4.022, 11.483], [-10.24, -10.023, 12.572], [-5.819, -10.014, 12.586], [-10.041, -6.038, 12.663], [-6.212, -2.001, 12.64], [-5.984, -6.023, 12.668], [-1.831, -2.011, 12.64], [-1.454, -0.069, 14.522], [-6.74, -0.085, 14.576], [-4.078, -9.73, 14.675], [-4.103, -4.963, 14.745], [-8.091, -2.489, 14.728], [-8.105, -7.332, 14.811], [-2.783, -7.335, 14.86], [-4.091, -0.165, 14.855], [-5.426, -7.346, 14.869], [-6.804, -4.927, 14.856], [-2.81, -2.552, 14.957], [-6.81, -9.743, 14.937], [-9.422, -4.9, 14.868], [-5.401, -2.555, 14.988], [-9.389, -9.731, 14.95], [-6.754, -11.407, 17.052], [-9.465, -11.415, 17.042], [-4.103, -1.769, 17.165], [-4.111, -11.401, 16.951], [-6.802, -1.772, 17.101], [-5.438, -4.211, 17.074], [-1.423, -1.772, 17.095], [-8.107, -4.154, 17.075], [-6.785, -6.589, 17.095], [-2.784, -4.198, 17.076], [-9.437, -6.584, 17.088], [-8.099, -9.004, 17.153], [-4.109, -6.571, 17.094], [-10.801, -9.017, 17.073], [-5.425, -9.023, 17.086], [-6.769, -9.774, 19.336], [-9.45, -9.764, 19.306], [-4.108, -0.142, 19.289], [-4.108, -9.77, 19.307], [-6.791, -0.156, 19.27], [-5.45, -2.546, 19.339], [-1.426, -0.164, 19.275], [-8.109, -2.547, 19.32], [-6.786, -4.95, 19.301], [-2.767, -2.554, 19.345], [-9.438, -4.952, 19.29], [-8.112, -7.347, 19.296], [-4.1, -4.958, 19.3], [-2.77, -7.368, 19.292], [-5.445, -7.371, 19.305], [-6.775, -11.406, 21.494], [-9.451, -11.387, 21.447], [-4.104, -1.827, 21.563], [-4.11, -11.409, 21.496], [-6.784, -1.797, 21.578], [-5.449, -4.177, 21.483], [-1.443, -1.844, 21.6], [-8.122, -4.181, 21.533], [-6.787, -6.581, 21.52], [-2.756, -4.183, 21.528], [-9.446, -6.566, 21.529], [-8.136, -8.971, 21.498], [-4.109, -6.601, 21.508], [-10.779, -8.973, 21.522], [-5.442, -8.961, 21.56]]}}, {"contact_face": "(0001)", "contact_strains_percent": [5.0, -4.4], "area_angstrom2": 96.1, "formula": "Ga24In24P54Zn94", "electron_barrier_eV": 0.78, "hole_barrier_eV": 0.96, "interface_energy_J_per_m2": 0.26, "rough_electron_barriers_at_the_semiconductors_upper_and_lower_faces_from_the_field_in_its_middle_eV": [0.92, 0.63], "k_mesh": [4, 4, 1], "largest_force_eV_per_angstrom": 0.047, "relaxation_settled": true, "thickest_mixed_layer_angstrom": 0.0, "contact_atoms": 94, "contact_atoms_over_3.6_angstrom_from_the_semiconductors": 71, "structure_from_the_learned_potential": {"lattice_angstrom": [[4.002, 8.004, 0.0], [-8.004, 8.004, 0.0], [4.582, 0.99, 39.274]], "species": ["Zn", "Zn", "Zn", "Zn", "Zn", "Zn", "Zn", "Zn", "Zn", "Zn", "Zn", "Zn", "Zn", "Zn", "Zn", "Zn", "Zn", "Zn", "Zn", "Zn", "Zn", "Zn", "Zn", "Zn", "P", "P", "P", "P", "P", "P", "In", "In", "In", "In", "In", "In", "P", "P", "P", "P", "P", "P", "Ga", "Ga", "Ga", "Ga", "Ga", "Ga", "P", "P", "P", "P", "P", "P", "In", "In", "In", "In", "In", "In", "P", "P", "P", "P", "P", "P", "Ga", "Ga", "Ga", "Ga", "Ga", "Ga", "P", "P", "P", "P", "P", "P", "In", "In", "In", "In", "In", "In", "P", "P", "P", "P", "P", "P", "Ga", "Ga", "Ga", "Ga", "Ga", "Ga", "P", "P", "P", "P", "P", "P", "In", "In", "In", "In", "In", "In", "P", "P", "P", "P", "P", "P", "Ga", "Ga", "Ga", "Ga", "Ga", "Ga", "P", "P", "P", "P", "P", "P", "Zn", "Zn", "Zn", "Zn", "Zn", "Zn", "Zn", "Zn", "Zn", "Zn", "Zn", "Zn", "Zn", "Zn", "Zn", "Zn", "Zn", "Zn", "Zn", "Zn", "Zn", "Zn", "Zn", "Zn", "Zn", "Zn", "Zn", "Zn", "Zn", "Zn", "Zn", "Zn", "Zn", "Zn", "Zn", "Zn", "Zn", "Zn", "Zn", "Zn", "Zn", "Zn", "Zn", "Zn", "Zn", "Zn", "Zn", "Zn", "Zn", "Zn", "Zn", "Zn", "Zn", "Zn", "Zn", "Zn", "Zn", "Zn", "Zn", "Zn", "Zn", "Zn", "Zn", "Zn", "Zn", "Zn", "Zn", "Zn", "Zn", "Zn"], "cartesian_positions_angstrom": [[-4.951, 8.105, -15.243], [-2.719, 9.596, -15.098], [-2.832, 12.125, -15.105], [-1.91, 2.108, -15.094], [0.303, 3.586, -15.069], [-5.084, 10.626, -15.124], [0.485, 1.054, -15.024], [-2.39, 7.102, -14.908], [-0.318, 11.146, -15.009], [-0.139, 8.594, -14.999], [-5.393, 13.117, -14.992], [2.31, 7.596, -14.89], [-2.105, 4.59, -14.676], [-3.14, 14.582, -14.834], [-4.649, 5.673, -14.639], [0.154, 6.075, -14.598], [-6.447, 10.134, -13.017], [-1.346, 9.917, -12.967], [-4.02, 12.169, -12.835], [-3.989, 7.695, -12.819], [-4.053, 15.851, -12.72], [-3.926, 4.255, -12.63], [-0.028, 4.562, -12.582], [0.012, 7.495, -12.552], [-5.983, 8.03, -11.569], [-2.022, 11.977, -11.55], [-2.046, 8.028, -11.496], [-5.972, 12.002, -11.509], [2.007, 7.97, -11.468], [-1.976, 4.057, -11.427], [-1.998, 1.998, -9.932], [-2.0, 14.014, -9.924], [-5.993, 9.99, -9.848], [2.019, 6.034, -9.848], [-2.001, 6.013, -9.831], [-2.022, 10.027, -9.831], [0.018, 10.011, -8.35], [-0.016, 1.999, -8.349], [-4.025, 6.024, -8.334], [-3.976, 13.996, -8.334], [0.012, 6.01, -8.317], [-4.012, 10.009, -8.299], [-3.999, 4.005, -7.028], [-4.008, 8.006, -7.003], [-3.995, 12.013, -7.004], [0.004, 0.006, -7.026], [0.0, 3.998, -7.023], [0.01, 8.015, -7.019], [-1.99, 12.004, -5.719], [-6.009, 8.004, -5.716], [-6.003, 12.006, -5.72], [2.01, 8.004, -5.721], [-2.001, 4.002, -5.724], [-1.995, 8.004, -5.722], [-2.001, 10.005, -4.164], [-6.003, 6.003, -4.164], [-6.003, 10.005, -4.164], [2.001, 6.003, -4.164], [-2.001, 2.001, -4.164], [-2.001, 6.003, -4.164], [0.0, 10.005, -2.616], [-4.002, 6.003, -2.616], [-4.002, 10.005, -2.616], [-4.002, 14.007, -2.616], [0.0, 2.001, -2.616], [0.0, 6.003, -2.616], [-4.002, 4.002, -1.308], [-4.002, 8.004, -1.308], [-4.002, 12.006, -1.308], [0.0, 0.0, -1.308], [0.0, 4.002, -1.308], [0.0, 8.004, -1.308], [-2.001, 12.006, 0.0], [-6.003, 8.004, 0.0], [-6.003, 12.006, 0.0], [2.001, 8.004, 0.0], [-2.001, 4.002, 0.0], [-2.001, 8.004, 0.0], [-2.001, 10.005, 1.549], [-6.003, 6.003, 1.549], [-6.003, 10.005, 1.549], [2.001, 6.003, 1.549], [-2.001, 2.001, 1.549], [-2.001, 6.003, 1.549], [0.0, 10.005, 3.098], [-4.002, 6.003, 3.098], [-4.002, 10.005, 3.098], [-4.002, 14.007, 3.098], [0.0, 2.001, 3.098], [0.0, 6.003, 3.098], [-4.002, 4.002, 4.406], [-4.002, 8.004, 4.406], [-4.002, 12.006, 4.406], [0.0, 0.0, 4.406], [0.0, 4.002, 4.406], [0.0, 8.004, 4.406], [-2.001, 11.999, 5.711], [-6.002, 7.996, 5.706], [-6.003, 12.0, 5.712], [2.001, 7.996, 5.708], [-2.001, 3.994, 5.712], [-2.001, 8.0, 5.709], [1.992, 9.995, 7.265], [-6.004, 9.995, 7.263], [-2.005, 14.004, 7.262], [1.998, 5.998, 7.267], [-2.005, 6.0, 7.263], [-2.009, 9.999, 7.268], [-0.005, 1.973, 8.808], [-0.006, 5.993, 8.817], [-0.009, 10.0, 8.822], [-4.006, 6.002, 8.812], [-4.004, 13.99, 8.817], [-4.009, 9.988, 8.821], [0.005, 3.974, 10.098], [-0.022, 7.996, 10.12], [-7.992, 7.982, 10.122], [-4.016, 4.009, 10.115], [-3.996, 11.988, 10.123], [-4.02, 7.989, 10.129], [1.992, 7.981, 11.456], [-1.999, 3.988, 11.438], [1.997, 3.988, 11.448], [-2.017, 7.999, 11.473], [-2.002, 11.989, 11.474], [-6.014, 7.974, 11.484], [-2.048, 2.018, 12.611], [1.826, 5.955, 12.641], [-1.838, 5.961, 12.6], [-6.035, 9.997, 12.616], [-2.086, 13.977, 12.676], [-1.822, 10.003, 12.676], [2.237, 8.07, 14.224], [-2.59, 7.689, 14.348], [-0.525, 11.625, 14.606], [-0.088, 6.619, 14.64], [0.144, 4.11, 14.691], [-3.102, 12.594, 14.755], [-5.046, 8.612, 14.695], [-3.372, 15.106, 14.774], [0.396, 1.599, 14.761], [-0.274, 9.128, 14.686], [-5.33, 11.145, 14.857], [-4.791, 6.112, 14.963], [-2.334, 5.13, 15.004], [-2.872, 10.104, 15.067], [-2.064, 2.551, 15.102], [2.407, 5.67, 15.122], [-1.964, 8.928, 17.272], [-3.971, 4.939, 17.225], [-2.208, 11.452, 17.219], [-4.176, 7.442, 17.192], [-2.477, 13.947, 17.261], [-4.727, 12.43, 17.245], [-4.494, 9.925, 17.218], [-6.74, 8.431, 17.038], [3.023, 6.942, 17.372], [1.0, 2.924, 17.177], [-1.223, 1.417, 17.379], [0.604, 7.938, 16.9], [0.726, 5.447, 17.198], [-1.48, 3.94, 17.266], [0.244, 10.416, 17.153], [-1.7, 6.461, 17.312], [-0.278, 9.096, 19.44], [-2.293, 5.114, 19.622], [-0.55, 11.603, 19.482], [-2.544, 7.613, 19.624], [-4.799, 6.112, 19.607], [-3.042, 12.609, 19.561], [-2.81, 10.109, 19.667], [-5.06, 8.597, 19.462], [-3.292, 15.111, 19.544], [-5.314, 11.102, 19.513], [0.46, 1.61, 19.575], [2.226, 8.105, 19.679], [2.456, 5.614, 19.65], [0.216, 4.108, 19.52], [-2.055, 2.608, 19.648], [-0.02, 6.612, 19.528], [-2.024, 8.921, 21.951], [-3.982, 4.935, 21.852], [-2.251, 11.43, 21.927], [-4.242, 7.423, 21.966], [-2.515, 13.943, 21.966], [-4.74, 12.417, 21.827], [-4.534, 9.899, 21.877], [-6.746, 8.408, 21.827], [3.039, 6.889, 22.19], [1.014, 2.919, 21.959], [-1.21, 1.402, 21.989], [0.544, 7.909, 21.818], [0.797, 5.437, 21.922], [-1.44, 3.94, 21.922], [0.269, 10.429, 21.824], [-1.686, 6.454, 21.956]]}, "structure_relaxed_in_r2scan": {"lattice_angstrom": [[4.002, 8.004, 0.0], [-8.004, 8.004, 0.0], [4.561, 0.979, 39.227]], "species": ["Zn", "Zn", "Zn", "Zn", "Zn", "Zn", "Zn", "Zn", "Zn", "Zn", "Zn", "Zn", "Zn", "Zn", "Zn", "Zn", "Zn", "Zn", "Zn", "Zn", "Zn", "Zn", "Zn", "Zn", "P", "P", "P", "P", "P", "P", "In", "In", "In", "In", "In", "In", "P", "P", "P", "P", "P", "P", "Ga", "Ga", "Ga", "Ga", "Ga", "Ga", "P", "P", "P", "P", "P", "P", "In", "In", "In", "In", "In", "In", "P", "P", "P", "P", "P", "P", "Ga", "Ga", "Ga", "Ga", "Ga", "Ga", "P", "P", "P", "P", "P", "P", "In", "In", "In", "In", "In", "In", "P", "P", "P", "P", "P", "P", "Ga", "Ga", "Ga", "Ga", "Ga", "Ga", "P", "P", "P", "P", "P", "P", "In", "In", "In", "In", "In", "In", "P", "P", "P", "P", "P", "P", "Ga", "Ga", "Ga", "Ga", "Ga", "Ga", "P", "P", "P", "P", "P", "P", "Zn", "Zn", "Zn", "Zn", "Zn", "Zn", "Zn", "Zn", "Zn", "Zn", "Zn", "Zn", "Zn", "Zn", "Zn", "Zn", "Zn", "Zn", "Zn", "Zn", "Zn", "Zn", "Zn", "Zn", "Zn", "Zn", "Zn", "Zn", "Zn", "Zn", "Zn", "Zn", "Zn", "Zn", "Zn", "Zn", "Zn", "Zn", "Zn", "Zn", "Zn", "Zn", "Zn", "Zn", "Zn", "Zn", "Zn", "Zn", "Zn", "Zn", "Zn", "Zn", "Zn", "Zn", "Zn", "Zn", "Zn", "Zn", "Zn", "Zn", "Zn", "Zn", "Zn", "Zn", "Zn", "Zn", "Zn", "Zn", "Zn", "Zn"], "cartesian_positions_angstrom": [[-4.978, 8.123, -15.162], [-2.716, 9.599, -15.11], [-2.819, 12.132, -15.095], [-1.905, 2.121, -15.119], [0.325, 3.615, -15.061], [-5.091, 10.639, -15.126], [0.503, 1.072, -15.036], [-2.363, 7.106, -14.937], [-0.33, 11.15, -15.005], [-0.11, 8.601, -14.97], [-5.406, 13.132, -14.988], [2.33, 7.607, -14.906], [-2.104, 4.606, -14.731], [-3.136, 14.577, -14.838], [-4.633, 5.68, -14.628], [0.157, 6.091, -14.594], [-6.481, 10.156, -13.014], [-1.319, 9.868, -12.969], [-4.015, 12.199, -12.82], [-3.983, 7.662, -12.792], [-4.037, 15.908, -12.727], [-3.964, 4.244, -12.614], [-0.012, 4.678, -12.534], [-0.0, 7.416, -12.501], [-5.977, 8.019, -11.559], [-2.042, 11.969, -11.532], [-2.058, 8.029, -11.479], [-5.963, 11.983, -11.507], [2.014, 7.973, -11.487], [-1.979, 4.039, -11.466], [-1.997, 1.997, -9.963], [-2.004, 14.006, -9.929], [-5.983, 9.98, -9.857], [2.036, 6.041, -9.871], [-2.011, 5.986, -9.86], [-2.042, 10.02, -9.836], [0.017, 10.0, -8.361], [-0.017, 1.997, -8.355], [-4.024, 6.012, -8.335], [-3.975, 13.992, -8.326], [0.013, 6.0, -8.338], [-4.016, 10.003, -8.282], [-4.001, 3.993, -7.04], [-4.008, 7.994, -7.002], [-4.0, 12.009, -6.998], [-0.0, 0.006, -7.034], [-0.001, 3.994, -7.034], [0.008, 8.009, -7.034], [-1.991, 12.004, -5.716], [-6.012, 8.004, -5.713], [-6.01, 12.008, -5.716], [2.005, 8.004, -5.722], [-2.003, 4.002, -5.726], [-1.994, 8.001, -5.721], [-2.001, 10.005, -4.164], [-6.003, 6.003, -4.164], [-6.003, 10.005, -4.164], [2.001, 6.003, -4.164], [-2.001, 2.001, -4.164], [-2.001, 6.003, -4.164], [0.0, 10.005, -2.616], [-4.002, 6.003, -2.616], [-4.002, 10.005, -2.616], [-4.002, 14.007, -2.616], [0.0, 2.001, -2.616], [0.0, 6.003, -2.616], [-4.002, 4.002, -1.308], [-4.002, 8.004, -1.308], [-4.002, 12.006, -1.308], [0.0, 0.0, -1.308], [0.0, 4.002, -1.308], [0.0, 8.004, -1.308], [-2.001, 12.006, 0.0], [-6.003, 8.004, 0.0], [-6.003, 12.006, 0.0], [2.001, 8.004, 0.0], [-2.001, 4.002, 0.0], [-2.001, 8.004, 0.0], [-2.001, 10.005, 1.549], [-6.003, 6.003, 1.549], [-6.003, 10.005, 1.549], [2.001, 6.003, 1.549], [-2.001, 2.001, 1.549], [-2.001, 6.003, 1.549], [0.0, 10.005, 3.098], [-4.002, 6.003, 3.098], [-4.002, 10.005, 3.098], [-4.002, 14.007, 3.098], [0.0, 2.001, 3.098], [0.0, 6.003, 3.098], [-4.002, 4.002, 4.406], [-4.002, 8.004, 4.406], [-4.002, 12.006, 4.406], [0.0, 0.0, 4.406], [0.0, 4.002, 4.406], [0.0, 8.004, 4.406], [-2.002, 12.003, 5.714], [-6.003, 8.002, 5.709], [-6.004, 12.004, 5.714], [2.0, 8.0, 5.712], [-2.002, 4.0, 5.713], [-2.001, 8.006, 5.712], [1.99, 9.999, 7.269], [-6.002, 10.0, 7.268], [-2.005, 14.006, 7.269], [2.002, 6.001, 7.274], [-2.0, 6.004, 7.267], [-2.006, 10.003, 7.276], [-0.007, 1.98, 8.806], [-0.002, 5.999, 8.82], [-0.007, 10.014, 8.828], [-4.002, 6.012, 8.812], [-4.0, 13.993, 8.823], [-4.008, 9.997, 8.824], [0.007, 3.974, 10.108], [-0.023, 8.004, 10.128], [-7.988, 7.992, 10.126], [-4.012, 4.029, 10.131], [-4.001, 11.994, 10.139], [-4.021, 8.0, 10.139], [1.995, 7.984, 11.449], [-1.994, 4.007, 11.446], [1.994, 3.98, 11.452], [-2.016, 8.017, 11.479], [-2.0, 12.003, 11.48], [-6.012, 7.99, 11.48], [-2.126, 2.017, 12.575], [1.772, 5.96, 12.612], [-1.826, 5.987, 12.603], [-6.01, 9.998, 12.647], [-2.086, 13.996, 12.668], [-1.778, 10.019, 12.672], [2.293, 8.088, 14.24], [-2.539, 7.698, 14.413], [-0.532, 11.62, 14.668], [-0.035, 6.628, 14.642], [0.19, 4.12, 14.797], [-3.052, 12.607, 14.768], [-5.003, 8.611, 14.716], [-3.31, 15.131, 14.799], [0.45, 1.61, 14.833], [-0.206, 9.124, 14.663], [-5.301, 11.146, 14.855], [-4.728, 6.129, 14.92], [-2.323, 5.114, 14.971], [-2.834, 10.125, 15.044], [-2.025, 2.59, 15.044], [2.474, 5.661, 15.045], [-1.968, 8.921, 17.237], [-3.966, 4.93, 17.268], [-2.21, 11.448, 17.247], [-4.207, 7.431, 17.269], [-2.488, 13.936, 17.228], [-4.712, 12.427, 17.234], [-4.495, 9.912, 17.223], [-6.734, 8.432, 17.114], [3.034, 6.954, 17.307], [1.02, 2.934, 17.235], [-1.234, 1.418, 17.323], [0.538, 7.928, 16.999], [0.759, 5.448, 17.236], [-1.47, 3.94, 17.268], [0.275, 10.415, 17.2], [-1.715, 6.454, 17.266], [-0.323, 9.082, 19.488], [-2.321, 5.097, 19.586], [-0.572, 11.59, 19.524], [-2.593, 7.596, 19.591], [-4.827, 6.099, 19.597], [-3.07, 12.607, 19.542], [-2.834, 10.093, 19.608], [-5.107, 8.594, 19.496], [-3.319, 15.108, 19.538], [-5.33, 11.098, 19.513], [0.43, 1.596, 19.564], [2.176, 8.092, 19.604], [2.432, 5.601, 19.572], [0.176, 4.097, 19.567], [-2.08, 2.593, 19.613], [-0.058, 6.604, 19.574], [-2.017, 8.915, 21.906], [-3.986, 4.936, 21.844], [-2.253, 11.42, 21.856], [-4.243, 7.419, 21.927], [-2.507, 13.937, 21.885], [-4.739, 12.43, 21.793], [-4.533, 9.9, 21.851], [-6.747, 8.404, 21.829], [3.056, 6.9, 22.075], [1.017, 2.917, 21.924], [-1.202, 1.399, 21.925], [0.536, 7.899, 21.868], [0.806, 5.442, 21.893], [-1.443, 3.928, 21.886], [0.268, 10.41, 21.822], [-1.714, 6.439, 21.878]]}}, {"contact_face": "(10-10)", "contact_strains_percent": [5.8, -3.7], "area_angstrom2": 64.1, "formula": "Ga16In16P37Zn51", "electron_barrier_eV": 0.77, "hole_barrier_eV": 0.96, "interface_energy_J_per_m2": 0.45, "k_mesh": [6, 2, 1], "largest_force_eV_per_angstrom": 0.084, "relaxation_settled": true, "thickest_mixed_layer_angstrom": 1.6, "contact_atoms": 51, "contact_atoms_over_3.6_angstrom_from_the_semiconductors": 35, "structure_from_the_learned_potential": {"lattice_angstrom": [[4.002, 4.002, 0.0], [-8.004, 8.004, 0.0], [2.807, -2.418, 37.011]], "species": ["Zn", "Zn", "Zn", "Zn", "Zn", "Zn", "Zn", "Zn", "Zn", "Zn", "P", "Zn", "Zn", "Zn", "Zn", "Zn", "P", "P", "P", "P", "In", "In", "In", "In", "P", "P", "P", "P", "Ga", "Ga", "Ga", "Ga", "P", "P", "P", "P", "In", "In", "In", "In", "P", "P", "P", "P", "Ga", "Ga", "Ga", "Ga", "P", "P", "P", "P", "In", "In", "In", "In", "P", "P", "P", "P", "Ga", "Ga", "Ga", "Ga", "P", "P", "P", "P", "In", "In", "In", "In", "P", "P", "P", "P", "Ga", "Ga", "Ga", "Ga", "P", "P", "P", "P", "Zn", "Zn", "Zn", "Zn", "Zn", "Zn", "Zn", "Zn", "Zn", "Zn", "Zn", "Zn", "Zn", "Zn", "Zn", "Zn", "Zn", "Zn", "Zn", "Zn", "Zn", "Zn", "Zn", "Zn", "Zn", "Zn", "Zn", "Zn", "Zn", "Zn", "Zn", "Zn", "Zn", "Zn", "Zn", "Zn"], "cartesian_positions_angstrom": [[-7.952, 7.885, -15.286], [-2.81, 6.856, -15.18], [-1.909, 1.822, -15.292], [-5.323, 7.413, -15.191], [0.176, 3.933, -15.358], [-5.958, 10.001, -15.247], [-4.878, 4.783, -15.172], [-3.508, 9.398, -14.982], [-2.368, 4.387, -15.024], [-0.381, 6.277, -14.759], [0.056, 1.906, -13.933], [-6.02, 6.084, -13.088], [-3.967, 8.012, -12.844], [-3.934, 3.932, -12.8], [-0.028, 4.033, -12.676], [0.036, 0.285, -12.266], [-1.965, 8.047, -11.563], [-2.026, 4.061, -11.5], [1.949, 4.022, -11.435], [-5.866, 7.926, -11.409], [-2.003, 6.018, -9.909], [1.975, 6.06, -9.917], [1.999, 2.056, -9.861], [-1.974, 9.94, -9.794], [-0.026, 1.998, -8.351], [-4.01, 9.998, -8.317], [-0.005, 6.03, -8.345], [-3.965, 6.009, -8.302], [0.02, 8.003, -7.01], [-4.004, 8.006, -7.001], [-0.008, 0.014, -7.022], [0.002, 4.011, -7.046], [-1.992, 8.007, -5.714], [-6.009, 8.004, -5.715], [1.995, 4.003, -5.722], [-1.984, 3.998, -5.714], [-2.001, 6.003, -4.164], [-6.003, 6.003, -4.164], [2.001, 2.001, -4.164], [2.001, 6.003, -4.164], [0.0, 6.003, -2.616], [-4.002, 6.003, -2.616], [-4.002, 10.005, -2.616], [0.0, 2.001, -2.616], [0.0, 8.004, -1.308], [-4.002, 8.004, -1.308], [0.0, 0.0, -1.308], [0.0, 4.002, -1.308], [-2.001, 8.004, 0.0], [-6.003, 8.004, 0.0], [2.001, 4.002, 0.0], [-2.001, 4.002, 0.0], [-2.001, 6.003, 1.549], [-6.003, 6.003, 1.549], [2.001, 2.001, 1.549], [2.001, 6.003, 1.549], [0.0, 6.003, 3.098], [-4.002, 6.003, 3.098], [-4.002, 10.005, 3.098], [0.0, 2.001, 3.098], [0.0, 8.004, 4.406], [-4.002, 8.004, 4.406], [0.0, 0.0, 4.406], [0.0, 4.002, 4.406], [-2.002, 7.999, 5.713], [-6.003, 8.0, 5.708], [2.0, 3.996, 5.713], [-1.998, 3.993, 5.716], [-6.003, 6.003, 7.257], [-1.991, 5.998, 7.26], [1.967, 1.993, 7.259], [-1.991, 1.992, 7.27], [-4.021, 10.022, 8.788], [-4.0, 5.985, 8.807], [0.008, 5.974, 8.816], [-0.005, 1.985, 8.851], [-4.012, 8.023, 10.038], [-3.917, 3.97, 10.101], [3.911, 3.971, 10.143], [0.004, 3.992, 10.159], [-1.979, 7.987, 11.404], [-6.01, 7.954, 11.449], [-1.981, 3.987, 11.502], [1.962, 3.989, 11.558], [-5.75, 5.924, 12.691], [-2.056, 6.0, 12.657], [1.966, 6.022, 12.754], [1.751, 1.931, 12.694], [-3.974, 8.014, 12.991], [-4.031, 10.502, 13.749], [-3.073, 3.478, 14.97], [-3.672, 5.97, 14.666], [-0.506, 3.023, 14.834], [-1.127, 5.52, 15.072], [0.06, 0.54, 15.113], [-6.066, 6.624, 15.23], [1.421, 4.956, 15.029], [-1.539, 8.062, 15.032], [1.949, 2.397, 15.238], [-4.108, 8.475, 15.407], [-0.109, 4.481, 17.332], [2.438, 4.012, 17.293], [-2.693, 5.054, 17.289], [-4.506, 6.828, 17.306], [-7.063, 7.511, 17.406], [-0.668, 7.044, 17.332], [-2.101, 2.506, 17.366], [-2.495, 8.914, 17.364], [-5.098, 9.519, 17.446], [0.395, 1.972, 17.371], [-1.041, 5.454, 19.566], [1.54, 4.807, 19.622], [-3.581, 5.96, 19.594], [-6.062, 6.471, 19.483], [3.39, 3.084, 19.599], [-1.633, 7.952, 19.633], [-3.123, 3.397, 19.606], [-4.119, 8.452, 19.482], [1.34, 1.064, 19.645], [-0.54, 2.88, 19.612]]}, "structure_relaxed_in_r2scan": {"lattice_angstrom": [[4.002, 4.002, 0.0], [-8.004, 8.004, 0.0], [2.862, -2.412, 36.829]], "species": ["Zn", "Zn", "Zn", "Zn", "Zn", "Zn", "Zn", "Zn", "Zn", "Zn", "P", "Zn", "Zn", "Zn", "Zn", "Zn", "P", "P", "P", "P", "In", "In", "In", "In", "P", "P", "P", "P", "Ga", "Ga", "Ga", "Ga", "P", "P", "P", "P", "In", "In", "In", "In", "P", "P", "P", "P", "Ga", "Ga", "Ga", "Ga", "P", "P", "P", "P", "In", "In", "In", "In", "P", "P", "P", "P", "Ga", "Ga", "Ga", "Ga", "P", "P", "P", "P", "In", "In", "In", "In", "P", "P", "P", "P", "Ga", "Ga", "Ga", "Ga", "P", "P", "P", "P", "Zn", "Zn", "Zn", "Zn", "Zn", "Zn", "Zn", "Zn", "Zn", "Zn", "Zn", "Zn", "Zn", "Zn", "Zn", "Zn", "Zn", "Zn", "Zn", "Zn", "Zn", "Zn", "Zn", "Zn", "Zn", "Zn", "Zn", "Zn", "Zn", "Zn", "Zn", "Zn", "Zn", "Zn", "Zn", "Zn"], "cartesian_positions_angstrom": [[-7.999, 7.883, -15.246], [-2.829, 6.847, -15.144], [-1.913, 1.836, -15.231], [-5.335, 7.403, -15.22], [0.143, 3.929, -15.288], [-5.965, 9.991, -15.221], [-4.906, 4.803, -15.164], [-3.497, 9.385, -15.051], [-2.414, 4.386, -15.044], [-0.391, 6.295, -14.78], [0.078, 1.926, -13.914], [-6.044, 6.082, -13.107], [-3.962, 7.989, -12.894], [-3.926, 4.001, -12.83], [-0.02, 3.984, -12.613], [0.055, 0.218, -12.306], [-1.968, 8.046, -11.592], [-2.036, 4.078, -11.492], [1.975, 4.022, -11.428], [-5.836, 7.913, -11.428], [-1.997, 6.024, -9.913], [1.983, 6.066, -9.928], [2.012, 2.046, -9.884], [-1.96, 9.928, -9.822], [-0.011, 1.997, -8.358], [-3.997, 9.994, -8.327], [0.001, 6.029, -8.344], [-3.96, 6.007, -8.303], [0.022, 8.0, -7.012], [-4.003, 8.006, -7.006], [-0.003, 0.008, -7.033], [0.01, 4.006, -7.051], [-1.991, 8.008, -5.712], [-6.009, 8.005, -5.716], [2.001, 4.003, -5.723], [-1.98, 4.0, -5.715], [-2.001, 6.003, -4.164], [-6.003, 6.003, -4.164], [2.001, 2.001, -4.164], [2.001, 6.003, -4.164], [0.0, 6.003, -2.616], [-4.002, 6.003, -2.616], [-4.002, 10.005, -2.616], [0.0, 2.001, -2.616], [0.0, 8.004, -1.308], [-4.002, 8.004, -1.308], [0.0, 0.0, -1.308], [0.0, 4.002, -1.308], [-2.001, 8.004, 0.0], [-6.003, 8.004, 0.0], [2.001, 4.002, 0.0], [-2.001, 4.002, 0.0], [-2.001, 6.003, 1.549], [-6.003, 6.003, 1.549], [2.001, 2.001, 1.549], [2.001, 6.003, 1.549], [0.0, 6.003, 3.098], [-4.002, 6.003, 3.098], [-4.002, 10.005, 3.098], [0.0, 2.001, 3.098], [0.0, 8.004, 4.406], [-4.002, 8.004, 4.406], [0.0, 0.0, 4.406], [0.0, 4.002, 4.406], [-2.001, 8.0, 5.715], [-6.004, 8.002, 5.712], [1.999, 4.0, 5.718], [-1.999, 3.99, 5.72], [-6.003, 6.001, 7.266], [-1.987, 5.997, 7.27], [1.968, 1.994, 7.272], [-1.991, 1.991, 7.29], [-4.02, 10.024, 8.798], [-3.997, 5.983, 8.813], [0.005, 5.972, 8.835], [-0.003, 1.986, 8.87], [-4.013, 8.018, 10.055], [-3.913, 3.976, 10.118], [3.916, 3.971, 10.168], [-0.0, 3.991, 10.192], [-1.983, 7.991, 11.412], [-6.01, 7.942, 11.458], [-1.992, 3.985, 11.53], [1.972, 3.995, 11.584], [-5.723, 5.92, 12.731], [-2.078, 6.006, 12.676], [1.984, 6.026, 12.805], [1.774, 1.916, 12.706], [-3.941, 7.979, 13.032], [-4.027, 10.487, 13.805], [-3.097, 3.495, 15.07], [-3.688, 5.969, 14.713], [-0.537, 2.997, 14.907], [-1.16, 5.52, 15.105], [0.081, 0.536, 15.131], [-6.058, 6.635, 15.26], [1.378, 4.974, 15.073], [-1.551, 8.086, 15.043], [1.925, 2.427, 15.253], [-4.125, 8.463, 15.422], [-0.099, 4.471, 17.291], [2.444, 4.027, 17.269], [-2.688, 5.051, 17.255], [-4.506, 6.81, 17.284], [-7.075, 7.524, 17.4], [-0.681, 7.023, 17.307], [-2.109, 2.508, 17.336], [-2.509, 8.926, 17.325], [-5.12, 9.551, 17.42], [0.373, 1.969, 17.328], [-1.019, 5.476, 19.478], [1.541, 4.836, 19.562], [-3.576, 5.978, 19.498], [-6.056, 6.471, 19.413], [3.387, 3.107, 19.506], [-1.627, 7.956, 19.515], [-3.13, 3.431, 19.516], [-4.114, 8.45, 19.381], [1.35, 1.082, 19.551], [-0.531, 2.903, 19.528]]}}], "notes_on_the_results": {"notes": ["in cells 1, 2, 3 and 4 the two interfaces together are rich in the semiconductor's anions, as the search could choose among a face's endings and add atoms; a real contact with fewer to draw on could have another barrier", "in 1 of its 4 cells the two crystals have mixed, so the interface isn't abrupt: the barrier there is that of the mixed layer found, and not of the contact's own crystal and face, and the interface energy includes the heat of that reaction, as far as this thin cell and short search let it go", "the search could add or remove atoms at the chemical potentials given, as if from a reservoir, and the interface energy includes what that gained; had the two crystals been their only source, with pure elements left over or the alloy's proportions shifted, the same cells would give 0.50 J/m², or less if those elements reacted in turn", "in cells 1 and 4 the thin contact has sheared, changed its structure or lost its order, as most atoms in its middle have left its crystal's sites, and the interface energy includes what that gained", "the learned potential has this contact's own cell up to 12% from r²SCAN's, so its choice of cells is less sure", "along (001) this ordered alloy is a stack of pure planes, and the search tried only three of each face's four endings, so which parent compound's layer meets the contact, and a surplus of up to a plane, may come from that limit or from only a slight preference"]}, "run_times": ["structure search with the learned potential PET-MAD, 5 runs (120 to 213 atoms): 759 to 1,202 s each on 16 vCPUs (AMD EPYC).", "r²SCAN relaxation in our DFT code (213 atoms): 371 s on 60 vCPUs (Intel Xeon).", "r²SCAN single point in our DFT code (213 atoms): 1,587 s on 60 vCPUs (Intel Xeon).", "r²SCAN relaxation in our DFT code, 3 runs (120 to 196 atoms): 101 to 278 s each on 16 vCPUs (AMD EPYC).", "r²SCAN single point in our DFT code, 2 runs (190 to 196 atoms): 83 to 180 s each on 60 vCPUs (AMD EPYC, Intel Xeon).", "r²SCAN single point in our DFT code (120 atoms): 82 s on 16 vCPUs (AMD EPYC).", "r²SCAN relaxation of the bulk contact, strained and unstrained, in our DFT code, 4 runs (2 atoms): 1,044 to 1,483 s each on 4 vCPUs (Intel Xeon)."]}